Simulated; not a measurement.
{"material": "rutile TiO₂ with 1 Al for Ti and 1 interstitial H in 8 formula units, in the lowest arrangement found, as a (001) film at +2% biaxial strain", "wanted": "its permittivity, soft modes and gap, as a capacitor's dielectric", "series": ["rutile TiO₂ with 1 Al for Ti in 8 formula units, made neutral, in the lowest arrangement found, as a (001) film at +2% biaxial strain: what makes it neutral changes", "rutile TiO₂ with 1 Al for Ti and 1 interstitial H in 8 formula units, in the lowest arrangement found, as a (hkl) film at +2% biaxial strain: the film's plane changes", "rutile TiO₂ with 1 Al for Ti and 1 interstitial H in 8 formula units, in the lowest arrangement found, as a (001) film under biaxial strain: the strain changes"], "method": "Plane-wave PAW DFT in VASP 6.6.1 (a patched build, r10), at 0 K and without spin, in a neutral periodic cell, Ti₇AlHO₁₆. It has a cutoff of 600 eV, mostly the GW potentials, a correction for Pulay stress, and 16 k-points, moved a quarter of a step off Γ. The learned potential PET-MAD relaxed all 5 distinct arrangements of the added and missing atoms, and the film keeps the stress-free cell's. It then searched for distortions from 33 shaken starts, and PBEsol relaxed its lowest 3 minima and went on from the lowest. The arrangements had two searches, of which the second and longer favoured symmetric ones, and replaced the first only if PBEsol put it 3 meV per formula unit lower. Each functional relaxed the atoms and the lattice itself, and went on downhill wherever a vibration at Γ was unstable, alone or with a strain, whose stiffness was taken from the learned potential. So only distortions with this cell's period were tried. The film is a bulk cell with no surfaces, which can stretch and shear out of its plane. Its strain is counted from the stress-free cell's lattice in the same functional, with the shear that its dopants' order gives it, and is positive in tension. Force constants are by central differences: along all 72 directions in PBEsol, and along the soft and polar ones (14 in r²SCAN+rVV10 and 16 in the LDA) in the others, with PBEsol's between the rest. Optical permittivities and Born charges are by perturbation theory, which VASP doesn't have for meta-GGAs. So each permittivity that is labelled r²SCAN+rVV10 has that functional's structure and forces, but PBEsol's optical part and Born charges on that structure. For fields of 1 MV/cm, the atoms are relaxed at fixed strain under the field's forces on their zero-field Born charges, with the symmetry that the field leaves. Gaps are on a finer mesh through Γ. A hybrid's is for the r²SCAN+rVV10 structure, as PBEsol's gap there plus the hybrid's change from it on a coarse mesh. The dielectric-dependent hybrid is PBE0 with its share of exact exchange set to 1 over PBEsol's mean optical permittivity there.", "definitions": "Permittivities are relative and at fixed strain, for one domain with classical ions at 0 K, and have no part from moving walls, hopping defects or carriers. a, b and c are the conventional axes of the ideal rutile structure, as this cell deforms them. Where it shears them, values along a, b and c are along the three perpendicular directions that lie nearest to them. A mean is a third of the trace. A numerical range is for every force constant being 0.1 eV/Å² stiffer or softer, and a permittivity is given as over a value where a direction that carries a dipole is too flat to resolve. The permittivity between two fields is the change in electric displacement over the change in field, each applied to the relaxed cell. An axis's soft mode is the lowest transverse vibration that gives at least a tenth of the ions' permittivity along it, or else the one that gives most. Where several give about a tenth, a slight change in the forces can change which that is. Even with no strain, a film's plane can split equal vibrations, and so their share. A negative frequency is an imaginary one. A polar distortion is one that allows a polarisation which the ions on their ideal sites wouldn't, and may be only a dopant's off-centring. Shifts are from the nearest ideal sites, less the anions' mean shift. Their polarisation has no part from the electrons, and includes that of the atoms that move around a dopant or vacancy, which isn't ferroelectricity. Space groups hold within 0.012 Å, and coordinations are Hoppe's effective ones. A cell's framework is the bonds of the cations on Ti's sites, up to 1.3 times each one's mean length. The cell counts as its phase while it keeps most of the ideal framework's bonds, gains few others, and keeps roughly its shape, so it may be tilted, distorted, or rebuilt around a dopant.", "known_errors": ["Against measurements, where the first method is judged by marks that were set beforehand. In these checks alone, a cell with any polar distortion counts as having a 1/ε of 0, since none of the measured crystals is ferroelectric.", "1/ε of rutile, anatase, SnO₂ and GeO₂ at room temperature, in r²SCAN+rVV10, PBEsol and the LDA: 7 values are off by a mean 27%, 31% and 21%, or with signs −23%, −31% and −19% (mark 20%). That misses.", "1/ε of rutile, titanates and BaZrO₃ under 50 K, in r²SCAN+rVV10, PBEsol and the LDA: 6 values are off by a mean 32%, 49% and 31%, or with signs −27%, −49% and −2.7% (mark 20%). That misses.", "1/ε between undoped oxides or their axes, in r²SCAN+rVV10, PBEsol and the LDA: 20 changes are off by 23%, 24% and 26% of their mean size (mark 50%); the sign is right in 20, 20 and 20 of 20 (mark 80%). That passes. Scored again afterwards, with each polar cell's own permittivity: 20 changes are off by 24%, 26% and 26% of their mean size; the sign is right in 20, 19 and 20 of 20.", "1/ε with doping or alloying, in rutile, perovskites and MgO, where Al in rutile has only a sign, in r²SCAN+rVV10, PBEsol and the LDA: 7 changes are off by 132%, 122% and 136% of their mean size (mark 50%); the sign is right in 8, 5 and 7 of 10 (mark 80%). That misses. Scored again afterwards, with each polar cell's own permittivity: 7 changes are off by 62%, 72% and 63% of their mean size; the sign is right in 8, 6 and 7 of 10.", "Anatase's soft mode under strain, with no measurement on strained rutile, in r²SCAN+rVV10, PBEsol and the LDA: 3 changes are off by 113%, 121% and 62% of their mean size (mark 50%); the sign is right in 3, 3 and 3 of 3 (mark 100%). That misses.", "SrTiO₃'s permittivity between ±1 MV/cm at room temperature, from a fit that is probably extrapolated, and which of two directions in rutile a field lowers more, in r²SCAN+rVV10, PBEsol and the LDA: 1 value is off by 39%, 54% and 17%, or with signs 39%, 54% and 17% (mark 30%); the sign is right in 1, 1 and 1 of 1 (mark 100%). That misses.", "Undoped oxides' soft modes at room temperature, in r²SCAN+rVV10, PBEsol and the LDA: 11 values are off by a mean 17%, 27% and 15%, or with signs −14%, −27% and −9% (mark 15%). That misses.", "Lattice constants from rutile to RuO₂, IrO₂ and SnO₂, in r²SCAN+rVV10, PBEsol and the LDA: 6 changes are off by 10%, 17% and 16% of their mean size (mark 20%); the sign is right in 6, 6 and 6 of 6 (mark 100%). That passes.", "Undoped oxides' lattice constants at room temperature, in r²SCAN+rVV10, PBEsol and the LDA: 12 values are off by a mean 0.2%, 0.3% and 1.2%, or with signs −0.2%, −0.3% and −1.2% (mark 0.5%). That passes.", "Undoped oxides' optical permittivity, which for the first method is PBEsol's on its structure, in r²SCAN+rVV10, PBEsol and the LDA: 7 values are off by a mean 15%, 16% and 15%, or with signs 15%, 16% and 15% (mark 10%). That misses.", "Undoped oxides' gaps, mostly optical ones, in HSE06, the dielectric-dependent hybrid, r²SCAN+rVV10, PBEsol and the LDA: 18 values are off by a mean 8%, 6%, 29%, 42% and 40%, or with signs −2.6%, 3.0%, −29%, −42% and −40% (mark 10%); 11 changes are off by 38%, 20%, 38%, 48% and 43% of their mean size (mark 50%); the sign is right in 10, 11, 10, 9 and 10 of 11 (mark 80%). That passes.", "Undoped rutile TiO₂ is much too soft here. Its permittivity in r²SCAN+rVV10 is about 270 along a and 440 along c, against a measured 90 and 167 at room temperature, and 115 and 251 at 4 K (Samara and Peercy). So it probably turns polar too readily with strain or dopants. In PBEsol even the stress-free crystal distorts, by its vibration at (½, ½, ¼), which the real one doesn't.", "A ferroelectric cell's permittivity is that of one frozen domain. So a dopant or strain that makes it more polar can lower it here, and yet raise it at room temperature, by bringing the Curie point nearer. No such permittivity has a check against measurements.", "A finer k-mesh moved a soft mode's force constant by up to 0.1 eV/Å² in rutile, anatase and SrTiO₃, which is about 3% of a permittivity of 100, and 30% of one of 1,000. Equivalent axes can differ by as much. Four cases were repeated whole on finer meshes, which moved their gaps by under 1%.", "In the first 63 repeats in Quantum ESPRESSO, with other potentials, PBEsol's 1/ε differed by a median 3%. Soft crystals differed more: KTaO₃'s permittivity was about 330 here and 2,500 there, and BaO's 109 and 75.", "A doped cell is one arrangement, and not an average over them. So the arrangement, and the cell's shape, can decide the sign of a change, and of a trend with the share.", "The learned potential slightly favours polar forms. Of the first 135 cells that were searched again from another seed, two ended lower, by 1 and 4 meV per formula unit. "], "doubts": ["Some of these results are doubtful; see the notes after them."], "static_permittivity_normal_to_the_film": {"r²SCAN+rVV10": 145, "PBEsol": 183, "LDA": 155}, "static_permittivity_along_a_b_c": {"r²SCAN+rVV10": [80.4, 88.6, 145], "PBEsol": [68.1, 73.2, 183], "LDA": [88.4, 81.8, 155]}, "mean_static_permittivity": {"r²SCAN+rVV10": 105, "PBEsol": 108, "LDA": 108}, "principal_static_permittivities": {"r²SCAN+rVV10": [66.3, 98.9, 149], "PBEsol": [59.9, 76.4, 188], "LDA": [72.5, 92.6, 160]}, "optical_permittivity_along_a_b_c": {"PBEsol on the r²SCAN+rVV10 structure": [6.23, 6.13, 7.43], "PBEsol": [6.16, 6.06, 7.37], "LDA": [6.38, 6.27, 7.53]}, "normal to the film": {"static_permittivity's_numerical_range": {"r²SCAN+rVV10": [138, 154], "PBEsol": [171, 197], "LDA": [147, 163]}, "permittivity_between_fields_of_±1_MV_per_cm": {"r²SCAN+rVV10": 134, "PBEsol": 164, "LDA": 140}, "polarisation_gained_in_each_field_uC_per_cm2": {"r²SCAN+rVV10": [11.12, 12.39], "PBEsol": [13.7, 15.15], "LDA": [12.29, 12.25]}, "energy_stored_in_each_field_J_per_cm3": {"r²SCAN+rVV10": [5.22, 6.0], "PBEsol": [6.32, 7.18], "LDA": [5.79, 5.8]}}, "soft_mode_along_a_b_c_per_cm": {"r²SCAN+rVV10": [105, 46, 98], "PBEsol": [111, 161, 90], "LDA": [102, 119, 102]}, "its_share_of_the_ions'_permittivity": {"r²SCAN+rVV10": [0.2, 0.21, 0.49], "PBEsol": [0.13, 0.41, 0.48], "LDA": [0.19, 0.12, 0.13]}, "the_cell's_lowest_and_highest_optical_vibration_per_cm": {"PBEsol": [48, 3337]}, "gap_eV": {"r²SCAN+rVV10": 2.54, "PBEsol": 2.2, "LDA": 2.15, "HSE06": 3.74, "dielectric-dependent hybrid": 3.57}, "dielectric-dependent_hybrid's_share_of_exact_exchange": 0.152, "space_group": {"r²SCAN+rVV10": "P1, whose arrangement is itself polar", "PBEsol": "P1, whose arrangement is itself polar", "LDA": "P1, whose arrangement is itself polar"}, "a_b_c_A": {"r²SCAN+rVV10": [4.73, 4.611, 2.911], "PBEsol": [4.741, 4.617, 2.903], "LDA": [4.708, 4.553, 2.881]}, "angles_deg": {"r²SCAN+rVV10": [89.8, 90.0, 89.2], "PBEsol": [89.8, 89.9, 89.2], "LDA": [89.8, 89.9, 89.3]}, "volume_per_formula_unit_A3": {"r²SCAN+rVV10": 31.74, "PBEsol": 31.77, "LDA": 30.88}, "mean_polar_shift_of_Ti_along_a_b_c_A": {"r²SCAN+rVV10": [-0.01, -0.064, -0.046], "PBEsol": [-0.009, -0.075, -0.051], "LDA": [-0.004, -0.051, -0.05]}, "polarisation_of_the_ions'_shifts_by_formal_charges_uC_per_cm2": {"r²SCAN+rVV10": 13.6, "PBEsol": 15.6, "LDA": 12.1}, "as_a_film": {"normal_along_a_b_c": [0.0, 0.0, 1.0], "mean_stress_in_the_plane_GPa": {"r²SCAN+rVV10": 6.1, "PBEsol": 5.4, "LDA": 6.4}, "energy_over_the_stress-free_cell_meV_per_formula_unit": {"r²SCAN+rVV10": 25.4, "PBEsol": 22.5, "LDA": 25.5}}, "what_explains_them_in_r²SCAN+rVV10": {"by_element": {"Al": {"mean_bond_A": 1.926, "shortest_bond_A": 1.886, "coordination": 5.9, "largest_shift_A": 0.02, "mean_PBEsol_born_charge_along_a_b_c_e": [3.5, 3.57, 3.92]}, "Ti": {"mean_bond_A": 1.949, "shortest_bond_A": 1.805, "coordination": 5.6, "largest_shift_A": 0.25, "mean_PBEsol_born_charge_along_a_b_c_e": [5.62, 5.44, 6.92]}, "O": {"largest_shift_A": 0.2, "mean_PBEsol_born_charge_along_a_b_c_e": [-2.71, -2.65, -3.3]}, "H": {"mean_bond_A": 0.977, "shortest_bond_A": 0.977, "coordination": 1.0, "largest_shift_A": 0.19, "mean_PBEsol_born_charge_along_a_b_c_e": [0.58, 0.7, 0.47]}}, "framework's_bonds": {"ideal": 48, "lost": 0, "new": 0}, "valence_edge": {"over_the_mean_potential_at_the_oxygen_cores_eV": 122.59, "elements'_shares": {"O": 0.95, "Ti": 0.05}}, "conduction_edge": {"over_the_mean_potential_at_the_oxygen_cores_eV": 125.13, "elements'_shares": {"Ti": 0.92, "O": 0.07}}}, "changes": {"from": "rutile TiO₂ with 1 Al for Ti and 1 interstitial H in 8 formula units, in the lowest arrangement found, as a (001) film at 0% biaxial strain", "1000 over the static permittivity normal to the film": {"r²SCAN+rVV10": -1.1, "PBEsol": -0.1, "LDA": -1.6, "methods_agree_on_the_sign": "too close to tell"}, "1000 over the mean static permittivity": {"r²SCAN+rVV10": -0.8, "PBEsol": 1.0, "LDA": 0.7, "methods_agree_on_the_sign": "no"}, "the permittivity between fields of ±1 MV/cm normal to the film": {"r²SCAN+rVV10": 16.0, "PBEsol": 11.0, "LDA": 24.0, "methods_agree_on_the_sign": "yes"}, "the gap, in eV": {"r²SCAN+rVV10": 0.03, "PBEsol": 0.05, "LDA": 0.0, "HSE06": 0.02, "dielectric-dependent hybrid": 0.08, "methods_agree_on_the_sign": "too close to tell"}}, "a_further_search": "A search three times as long as the first, from another seed, ended no more than 0.5 meV per formula unit lower in PBEsol.", "r²SCAN+rVV10_structure": {"cell_A": [[4.762, 4.643, 0.007], [4.698, -4.579, -0.004], [-4.733, -0.041, -5.822]], "fractional_positions": {"Al": "0.3735 0.8731 0.7458", "Ti": "0.1174 0.6422 0.2675; 0.8825 0.3943 0.7643; 0.2376 0.2530 0.5018; 0.6235 0.1372 0.2674; 0.0374 0.0118 0.9990; 0.7283 0.7569 0.4994; 0.4819 0.4877 0.9932", "O": "0.3843 0.1749 0.7497; 0.3677 0.5685 0.7480; 0.0622 0.7605 0.5049; 0.4469 0.7468 0.5045; 0.1198 0.3202 0.2477; 0.1329 0.9307 0.2459; 0.1957 0.4905 0.9977; 0.8694 0.0718 0.7497; 0.8865 0.6813 0.7505; 0.5568 0.2567 0.4996; 0.9441 0.2424 0.4973; 0.6328 0.4259 0.2482; 0.3120 0.0052 0.9915; 0.6924 0.9642 0.9874; 0.6174 0.8190 0.2486; 0.8062 0.5172 0.0003", "H": "0.7187 0.8181 0.9900"}}, "notes_on_the_results": {"doubts": ["In PBEsol the cell is polar, so its permittivity may be a frozen ferroelectric's, and far from that at room temperature."]}, "run_times": ["a search with the learned potential PET-MAD, 3 runs (25 atoms): 104 to 150 s each on 16 vCPUs (AMD EPYC).", "a search with the learned potential PET-MAD (25 atoms): 141 s on 32 vCPUs (AMD EPYC).", "PBEsol relaxation in VASP, 12 runs (25 atoms): 234 to 648 s each on 16 vCPUs (AMD EPYC, Intel Xeon).", "PBEsol forces on displaced atoms in VASP, 24 runs (25 atoms): 595 to 1,209 s each on 16 vCPUs (AMD EPYC, Intel Xeon).", "r²SCAN+rVV10 relaxation in VASP, 2 runs (25 atoms): 1,135 to 1,234 s each on 16 vCPUs (AMD EPYC, Intel Xeon).", "PBEsol permittivity and Born charges by perturbation theory in VASP, 3 runs (25 atoms): 965 to 1,991 s each on 16 vCPUs (AMD EPYC).", "r²SCAN+rVV10 forces on displaced atoms in VASP, 17 runs (25 atoms): 447 to 1,100 s each on 16 vCPUs (AMD EPYC, Intel Xeon).", "r²SCAN+rVV10 relaxation under constant forces in VASP, 4 runs (25 atoms): 780 to 3,227 s each on 16 vCPUs (AMD EPYC, Intel Xeon).", "r²SCAN+rVV10 levels on a fine mesh in VASP (25 atoms): 541 s on 16 vCPUs (AMD EPYC).", "PBEsol relaxation under constant forces in VASP, 2 runs (25 atoms): 469 to 599 s each on 16 vCPUs (AMD EPYC).", "PBEsol levels on a fine mesh in VASP, 3 runs (25 atoms): 139 to 256 s each on 16 vCPUs (AMD EPYC, Intel Xeon).", "LDA relaxation in VASP, 2 runs (25 atoms): 502 to 602 s each on 16 vCPUs (AMD EPYC).", "LDA forces on displaced atoms in VASP, 7 runs (25 atoms): 462 to 920 s each on 16 vCPUs (AMD EPYC, Intel Xeon).", "LDA permittivity and Born charges by perturbation theory in VASP (25 atoms): 986 s on 16 vCPUs (AMD EPYC).", "LDA relaxation under constant forces in VASP, 2 runs (25 atoms): 238 to 416 s each on 16 vCPUs (AMD EPYC, Intel Xeon).", "LDA levels on a fine mesh in VASP (25 atoms): 287 s on 16 vCPUs (AMD EPYC).", "HSE06 single point in VASP, 2 runs (25 atoms): 491 to 816 s each on 32 vCPUs (AMD EPYC, Intel Xeon).", "dielectric-dependent hybrid single point in VASP (25 atoms): 658 s on 32 vCPUs (AMD EPYC)."]}